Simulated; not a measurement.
{"formula": "Ca5CdPb3", "space_group": "P6_3/mcm", "property": "dilute substitutional solute", "of": {"solute": "Cu"}, "method": {"name": "r²SCAN supercell, relaxed in a fixed cell and corrected for its strain", "program": "dft", "known_error": "In pure non-magnetic metals, plain r²SCAN missed 22 measured heats of solution by 0.13 eV on average and up to 0.5, 32 changes of volume by 0.6 Å³ and up to 3.8, with transition metals' the worst, and 18 bindings with a vacancy by 0.07 eV and up to 0.2, and all three heats at saturation were 0.3 to 0.7 eV too high; no compound was checked."}, "notes": ["One atom of Cu took the place of one of Cd or Ca or Pb in a supercell of 54 atoms that repeats every 9.5 Å, and the atoms were relaxed in the fixed cell. Each of four unlike sites was calculated.", "An element's sites are numbered in the order in which the structure lists them.", "The values leave out spin–orbit coupling."], "structure": {"cell": {"a": 9.53, "c": 6.914}, "sites": [["Ca", "4d", "1/3", "2/3", 0], ["Ca", "6g", 0.2844, 0, 0.25], ["Cd", "2b", 0, 0, 0], ["Pb", "6g", 0.6231, 0, 0.25]], "relaxed_in": "r²SCAN", "starting_structure": "a calculated one from the Materials Cloud three-dimensional crystals database, as copied in the data set Massive Atomic Diversity"}, "values": {"heat_of_solution_from_its_element_eV": null, "heat_of_solution_at_saturation_eV": null, "change_of_volume_Å3_per_solute_atom": null}, "ground_state": {"method": "r²SCAN", "program": "dft", "energy_above_hull_meV_per_atom": 38, "magnetic_order": "none"}, "notes_on_the_results": {"notes": ["With the Cu on Cd, a check fails. The crystal itself has a lower form, into which the defect lets it relax. With the atom put back, the supercell of 54 atoms relaxes to 4 meV per atom under the crystal, or 0.22 eV in all. There Cd has moved furthest, by 0.47 Å, and to within 0.1 Å the space group is Cm. In a metal, so small a gain may come from the sampling of k-points. With the Cu on Ca2, a check fails. Of the 36 atoms over 5.4 Å away, it moves 1 by more than the 0.5 Å that is allowed. The largest such move is Cd's 0.52 Å, so the supercell may be too small for it, or the crystal unstable. The crystal itself has a lower form, into which the defect lets it relax. With the atom put back, the supercell of 54 atoms relaxes to 4 meV per atom under the crystal, or 0.22 eV in all. There Cd has moved furthest, by 0.46 Å, and to within 0.1 Å the space group is Cm. In a metal, so small a gain may come from the sampling of k-points. With the Cu on Ca1, a check fails. Of the 37 atoms over 6.0 Å away, it moves 16 by more than the 0.5 Å that is allowed. The largest such move is Cd's 1.03 Å, so the supercell may be too small for it, or the crystal unstable. The crystal itself has a lower form, into which the defect lets it relax. With the atom put back, the supercell of 54 atoms relaxes to 4 meV per atom under the crystal, or 0.22 eV in all. There Cd has moved furthest, by 0.65 Å, and to within 0.1 Å the space group is C222_1. In a metal, so small a gain may come from the sampling of k-points. With the Cu on Pb, a check fails. Of the 36 atoms over 5.2 Å away, it moves 2 by more than the 0.5 Å that is allowed. The largest such move is Cd's 0.83 Å, so the supercell may be too small for it, or the crystal unstable. The crystal itself has a lower form, into which the defect lets it relax. With the atom put back, the supercell of 54 atoms relaxes to 4 meV per atom under the crystal, or 0.22 eV in all. There Cd has moved furthest, by 0.47 Å, and to within 0.1 Å the space group is Cm. In a metal, so small a gain may come from the sampling of k-points. So the numbers below are only as calculated, and none counts as a value.", "Its heat of solution on Cd is 0.42 eV, counted from fcc Cu (space group Fm-3m). By these energies the host lies above a mixture of other phases, and so can't grow in equilibrium. The conditions that those would set stand in for its growth, and of them the one that favours the solute most is taken, with a chemical potential, counted from the element at 0 K, of −0.23 eV for Cd, in equilibrium with solid CaCdPb from our own calculations and solid CaPb from the Materials Project. The heat would be 0.43 eV on Ca2, 0.87 eV on Ca1 and 1.20 eV on Pb, in the growth that favours each. So those differences needn't be site preferences. The Cu prefers the site of Cd to that of Ca2 by 0.01 eV where the host is grown poorest in Cd or Ca or Pb. None of the compounds of Cu that were calculated would form first in that growth, so the heat at saturation is the same. The higher the heat at saturation, the less dissolves. The host lies 38 meV per atom above its competing phases of other formulas, and is taken as level with them for the chemical potentials, which is a convention: setting them by the host and some of those phases could move a heat by many times that much.", "With the Cu on Cd, relaxing moves the nearest atoms: 6 Ca by 0.26 Å inwards on average; 2 Cd by 0.39 Å outwards. The Cu stays on the site, and as nearest neighbours has 6 Ca at 2.92 to 2.97 Å and 2 Cd at 3.85 Å. By the cell's stress and the host's bulk modulus, each atom of Cu would shrink the crystal by 7.2 Å³, or 24% of a mean atom's volume. The solute is set against the supercell relaxed without it, which lies 0.22 eV under the undistorted crystal. The Cu has next to no moment.", "No site between the atoms was calculated. Each cell was relaxed again after the Cu had been pushed 0.3 Å off its place, so that no symmetry could hold it. That lowered the cell's energy by 0.13 eV for the lone Cu on Cd, 0.43 eV for the lone Cu on Ca2, 0.90 eV for the lone Cu on Ca1 and 0.15 eV for the lone Cu on Pb, and the results above are for those forms. A lower form may still have been missed. Zero-point motion and the entropy of vibrations are left out."]}, "run_times": {"this_property": ["Choice of a supercell: 1 s on 16 vCPUs (AMD EPYC).", "r²SCAN single point, 26 runs: from 14 s (18 atoms, 324 k-points) to 38 min (54 atoms, 108 k-points, spin-polarised) on 16 vCPUs (Intel Xeon), summing to 2.5 h.", "r²SCAN relaxation in a fixed cell, 17 runs (54 atoms, 18 k-points): from 52 s (5 steps) to 11 min (spin-polarised, 9 steps) on 16 vCPUs (Intel Xeon), summing to 68 min.", "Together these used 58 vCPU-hours.", "Its runs, timed or not, include those on the perfect crystal, but not any shared ones behind its elements' energies and its competing phases."]}}